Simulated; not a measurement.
{"formula": "LiLa2AsO6", "space_group": "C2/m", "property": "electric field gradients and quadrupole couplings", "method": {"name": "r²SCAN", "program": "dft", "known_error": "In our tests on 74 crystals, 83 quadrupole couplings of various elements lay typically 10% from the measured ones, and within 25% four times in five, though small ones can be far off."}, "notes": ["The gradients are for atoms at rest. Vzz is the tensor's principal value of largest size. A coupling is the size of eQVzz/h, for the isotope's tabulated quadrupole moment Q (Stone, IAEA, INDC(NDS)-0833, 2021). A site's number counts its element's sites in the structure's order.", "The remaining notes are on the crystal's structure and ground state.", "The gap in r²SCAN is typically 20 to 30% too narrow, by our tests."], "caution": "Some of these results are doubtful; see the notes after them.", "values": {"sites": {"Li": {"Vzz_1e21_V_per_m2": 0.019, "asymmetry": 0.41, "isotope": "7Li", "quadrupole_coupling_size_MHz": 0.018, "highest_NQR_line_MHz": 0.009}, "La": {"Vzz_1e21_V_per_m2": -6.35, "asymmetry": 0.79, "isotope": "139La", "quadrupole_coupling_size_MHz": 31.6, "highest_NQR_line_MHz": 6.32}, "As": {"Vzz_1e21_V_per_m2": 0.32, "asymmetry": 0.94, "Vzz_axis": "towards a neighbouring O", "isotope": "75As", "quadrupole_coupling_size_MHz": 2.42, "highest_NQR_line_MHz": 1.38}, "O1": {"Vzz_1e21_V_per_m2": 7.84, "asymmetry": 0.18, "isotope": "17O", "quadrupole_coupling_size_MHz": 4.85, "highest_NQR_line_MHz": 1.45}, "O2": {"Vzz_1e21_V_per_m2": 7.68, "asymmetry": 0.05, "isotope": "17O", "quadrupole_coupling_size_MHz": 4.75, "highest_NQR_line_MHz": 1.42}}}, "structure": {"cell": {"a": 9.417, "b": 5.419, "c": 5.487, "beta": 125.41}, "sites": [["Li", "2a", 0, 0, 0], ["La", "4i", 0.2501, 0, 0.7477], ["As", "2d", 0, 0.5, 0.5], ["O", "4i", 0.2648, 0, 0.2065], ["O", "8j", 0.0307, 0.2623, 0.2972]], "relaxed_in": "r²SCAN", "starting_structure": "a calculated one from the Alexandria database"}, "ground_state": {"method": "r²SCAN", "program": "dft", "energy_above_hull_meV_per_atom": 2, "magnetic_order": "none"}, "notes_on_the_results": {"notes": ["By Löwdin's projections, As's p orbital along the axis of Vzz holds 0.68 electrons, and the two across it 0.68 each on average. These counts move charge from anions to cations, so they compare only between sites with like neighbours, and to about 0.03 electron. In our tests an imbalance of under 0.2 electron followed the gradient poorly.", "Where the asymmetry is near 1, Vzz's sign and axis say little.", "The remaining notes are on the crystal's structure and ground state.", "The crystal's relaxation began in space group P2_1/c with 20 atoms in the primitive cell, and ended within 0.03 Å of the higher symmetry of space group C2/m."]}, "run_times": {"this_property": ["r²SCAN single point with electric field gradients (10 atoms, 7×7×7 k-mesh): 19 s on 4 vCPUs (Intel Xeon).", "r²SCAN single point (10 atoms, 7×7×7 k-mesh): 24 s on 4 vCPUs (Intel Xeon).", "Together these used 2.9 vCPU-minutes."]}}